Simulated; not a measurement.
{"material": "amorphous Al₈₉Si₁₁ oxynitride with 42% N", "family": "amorphous high-κ oxides", "design": {"base": "Al", "second": "Si", "second_percent": 11, "third": null, "third_percent": 0, "fourth": null, "fourth_percent": 0, "nitrogen": 42}, "nominal_atomic_percent": {"Al": 38.95, "N": 23.62, "O": 32.62, "Si": 4.81}, "method": "One cell of this glass, which learned potentials quenched from the melt and DFT then relaxed. One cell's values scatter about the glass's. Springs kept the hot anions from pairing. So fast a quench leaves more disorder than a real glass has, and the composition may really crystallise or unmix. VASP then calculated the cells in r²SCAN+rVV10 at one k-point, without spin. A cell counts as relaxed if no force is over 0.15 eV/Å. A learned potential proposes how the ions follow a strain or a field, and directions in which it slides are pinned. That can leave one cell's modulus a fifth too high. The moduli are Voigt's averages, an upper bound. Neighbours are counted within 1.32 times the cation's usual distance to its three nearest anions, and their means are over the cations. The mean bond length averages each kind of bond's median. The formation energy is from the elements' crystals and molecules, whose runs had their own cutoff and k-meshes, with no correction. The electrons' responses are plain r²SCAN's. The spectrum is of independent electrons on a finer mesh, with the empty bands raised by HSE06's shift. Tauc's line is fitted where α is 30,000 to 200,000 per cm, and no gap is given where it ends well below the cells' lowest transitions. The index is at 633 nm, from ε∞ in a finite field, with that spectrum's dispersion.", "check_against_measurements": {"summary": "Against measurements on dense films and bulk glasses of oxides and oxynitrides, this method's mean error, and its root-mean-square error in a change, were: density 1% low and 5% (45 cases); Young's modulus 18% low and 21% (29 cases); index 1% high and 3% (34 cases); dielectric constant κ 3% low and 37% (76 cases); Tauc gap 13% low and 23% (31 cases, and 1 with no value). Over amorphous materials of all sorts, they were 1% high and 2% for 50 bond lengths, and 1% high and 13% for 53 coordination numbers. No formation energy or thermal conductivity was compared.", "properties": {"density": {"bar": "met", "least_change_taken_as_resolved": "12%"}, "Young's modulus": {"bar": "missed, with an error in a change of 21% (23% among films), against a bar of 11% and 64% for predicting no change", "least_change_taken_as_resolved": "26%"}, "refractive index": {"bar": "missed, with an error in a change of 4.1% among films, against a bar of 3.5% and 19% for predicting no change", "least_change_taken_as_resolved": "7%"}, "dielectric constant κ": {"bar": "missed, with an error in a change of 37% (45% among films), against a bar of 15% and 90% for predicting no change", "least_change_taken_as_resolved": "57%"}, "Tauc gap": {"bar": "missed, with an error in a change of 23%, against a bar of 9% and 39% for predicting no change", "least_change_taken_as_resolved": "26%"}, "mean bond length": {"bar": "missed, with an error in a change of 2.7% among films, against a bar of 2% and 22% for predicting no change", "least_change_taken_as_resolved": "4%"}, "mean coordination number": {"bar": "missed, with an error in a change of 13% (15% among films), against a bar of 10% and 69% for predicting no change", "least_change_taken_as_resolved": "17%"}}}, "atoms_in_the_cell": {"Al": 40, "N": 24, "O": 34, "Si": 5}, "density_g_per_cm3": 3.089, "youngs_modulus_gpa": 190.465, "mean_coordination": 4.2, "mean_bond_length_angstrom": 1.824, "formation_energy_ev_per_atom": -2.373, "bulk_modulus_gpa": 133.9, "shear_modulus_gpa": 75.406, "failures": [], "structure_from_the_learned_potential": {"cubic_cell_side_angstrom": 10.407, "positions_angstrom": {"Al": [[0.631, 5.959, 2.286], [5.964, 10.303, 7.204], [3.543, 3.519, 9.842], [9.953, 7.931, 4.372], [1.644, 6.004, 5.354], [3.39, 1.336, 8.457], [9.711, 4.948, 4.148], [9.388, 4.176, 10.171], [4.333, 8.588, 9.441], [7.603, 6.028, 8.494], [6.732, 2.349, 5.709], [1.22, 8.7, 9.285], [7.662, 0.473, 3.255], [7.135, 3.599, 2.849], [10.131, 4.285, 7.121], [9.297, 9.182, 1.268], [3.544, 1.397, 5.691], [7.196, 5.016, 5.634], [9.466, 2.309, 2.322], [1.997, 8.604, 1.524], [2.678, 8.629, 4.108], [5.997, 5.2, 0.359], [4.568, 4.387, 4.571], [0.541, 2.118, 9.601], [1.93, 3.253, 3.72], [7.967, 1.486, 0.356], [8.969, 10.057, 8.657], [4.92, 9.571, 1.929], [7.754, 6.582, 2.655], [3.293, 8.523, 6.681], [10.363, 7.119, 7.622], [7.023, 7.704, 5.513], [3.814, 6.599, 2.062], [1.54, 5.925, 10.246], [3.107, 3.94, 6.873], [0.664, 0.118, 3.262], [5.954, 3.376, 8.659], [1.003, 0.213, 7.13], [5.132, 10.045, 4.789], [5.441, 0.568, 10.09]], "N": [[6.324, 3.746, 4.518], [7.498, 1.896, 2.11], [9.619, 2.404, 0.482], [6.767, 6.398, 6.82], [3.324, 9.97, 5.188], [3.225, 3.12, 5.087], [8.261, 10.051, 10.338], [8.394, 8.778, 4.949], [10.314, 0.141, 5.712], [5.643, 9.222, 0.285], [7.79, 10.339, 7.329], [2.047, 6.695, 1.428], [0.971, 8.74, 3.458], [7.882, 8.06, 1.607], [5.4, 1.116, 5.874], [3.691, 8.462, 2.597], [4.151, 2.984, 8.136], [4.269, 7.565, 7.917], [4.635, 10.387, 8.538], [2.408, 1.883, 10.031], [8.191, 1.293, 4.911], [9.519, 6.52, 3.228], [0.426, 1.953, 3.67], [1.139, 4.936, 3.874]], "O": [[2.674, 2.748, 2.183], [10.287, 2.752, 6.277], [0.042, 5.242, 0.682], [2.808, 7.356, 5.378], [4.344, 5.209, 6.357], [0.423, 8.847, 0.528], [5.752, 8.884, 5.947], [8.919, 3.795, 3.114], [2.327, 1.379, 7.053], [9.36, 0.041, 2.557], [7.356, 7.546, 9.34], [8.962, 4.798, 5.697], [6.632, 1.806, 9.597], [9.322, 5.773, 7.99], [5.148, 3.655, 0.135], [10.355, 3.582, 8.762], [9.955, 8.68, 8.269], [7.716, 4.709, 9.809], [6.947, 3.439, 7.118], [0.256, 7.085, 5.859], [2.522, 4.777, 9.529], [4.935, 6.534, 0.714], [4.055, 5.446, 3.343], [5.684, 5.304, 8.745], [6.031, 10.079, 3.267], [1.522, 4.864, 6.738], [6.96, 5.107, 1.904], [4.336, 0.805, 1.173], [1.956, 9.231, 7.65], [2.772, 8.904, 10.225], [0.111, 0.683, 8.637], [1.19, 6.969, 8.886], [6.967, 6.444, 4.273], [1.867, 0.239, 1.895]], "Si": [[5.148, 6.224, 7.456], [7.204, 8.576, 0.161], [9.927, 1.727, 5.142], [8.613, 10.178, 5.853], [2.78, 1.438, 1.26]]}}, "structure_relaxed_by_dft": {"cubic_cell_side_angstrom": 10.412, "positions_angstrom": {"Al": [[0.629, 5.955, 2.284], [5.962, 10.298, 7.197], [3.551, 3.532, 9.84], [9.965, 7.928, 4.372], [1.649, 6.0, 5.36], [3.394, 1.344, 8.461], [9.714, 4.955, 4.157], [9.394, 4.173, 10.172], [4.319, 8.62, 9.429], [7.606, 6.022, 8.505], [6.731, 2.342, 5.705], [1.209, 8.708, 9.294], [7.654, 0.484, 3.25], [7.138, 3.604, 2.844], [10.142, 4.288, 7.123], [9.292, 9.195, 1.276], [3.548, 1.395, 5.699], [7.195, 5.004, 5.651], [9.469, 2.309, 2.336], [1.993, 8.615, 1.52], [2.673, 8.64, 4.107], [6.001, 5.204, 0.362], [4.571, 4.389, 4.572], [0.545, 2.119, 9.607], [1.934, 3.253, 3.728], [7.981, 1.496, 0.354], [8.97, 10.057, 8.662], [4.929, 9.571, 1.923], [7.76, 6.594, 2.66], [3.28, 8.525, 6.679], [10.365, 7.12, 7.626], [7.03, 7.7, 5.51], [3.817, 6.608, 2.067], [1.535, 5.936, 10.257], [3.115, 3.941, 6.88], [0.662, 0.121, 3.238], [5.975, 3.385, 8.67], [1.005, 0.21, 7.145], [5.125, 10.037, 4.782], [5.461, 0.572, 10.087]], "N": [[6.323, 3.739, 4.516], [7.504, 1.91, 2.103], [9.639, 2.405, 0.492], [6.773, 6.404, 6.83], [3.321, 9.971, 5.205], [3.232, 3.122, 5.097], [8.253, 10.059, 10.346], [8.412, 8.765, 4.965], [10.313, 0.148, 5.734], [5.64, 9.227, 0.271], [7.785, 10.337, 7.335], [2.047, 6.702, 1.436], [0.969, 8.754, 3.451], [7.869, 8.086, 1.626], [5.4, 1.106, 5.87], [3.694, 8.469, 2.6], [4.163, 2.991, 8.14], [4.269, 7.577, 7.919], [4.64, 10.401, 8.538], [2.416, 1.892, 10.035], [8.19, 1.288, 4.913], [9.529, 6.521, 3.222], [0.435, 1.947, 3.672], [1.138, 4.937, 3.876]], "O": [[2.689, 2.734, 2.2], [10.293, 2.768, 6.262], [0.035, 5.247, 0.674], [2.801, 7.361, 5.371], [4.354, 5.211, 6.359], [0.412, 8.859, 0.528], [5.764, 8.882, 5.932], [8.92, 3.779, 3.15], [2.328, 1.381, 7.061], [9.356, 0.057, 2.559], [7.372, 7.536, 9.361], [8.967, 4.813, 5.71], [6.647, 1.821, 9.601], [9.326, 5.771, 8.003], [5.147, 3.661, 0.141], [10.348, 3.569, 8.76], [9.96, 8.689, 8.259], [7.715, 4.68, 9.798], [6.946, 3.446, 7.109], [0.262, 7.084, 5.864], [2.514, 4.783, 9.544], [4.952, 6.541, 0.734], [4.06, 5.452, 3.348], [5.691, 5.312, 8.754], [6.029, 10.096, 3.262], [1.53, 4.864, 6.75], [6.992, 5.109, 1.89], [4.345, 0.802, 1.165], [1.958, 9.233, 7.662], [2.762, 8.913, 10.226], [0.111, 0.679, 8.651], [1.177, 6.976, 8.899], [6.977, 6.436, 4.278], [1.873, 0.235, 1.883]], "Si": [[5.154, 6.237, 7.461], [7.201, 8.578, 0.167], [9.933, 1.725, 5.144], [8.615, 10.175, 5.861], [2.791, 1.438, 1.253]]}}, "run_times": ["melt and quench on the learned potential PET-MAD-S 1.6 (with VASP's single points, to correct its pressure), 6 runs (103 to 105 atoms): 6,533 to 9,240 s each on 4 vCPUs (AMD EPYC).", "r²SCAN+rVV10 relaxation in VASP, 6 runs (103 to 105 atoms): 144 to 277 s each on 16 vCPUs (Intel Xeon).", "r²SCAN response to a field in VASP, 4 runs (103 to 105 atoms): 345 to 1,099 s each on 16 vCPUs (AMD EPYC, Intel Xeon).", "r²SCAN+rVV10 force constants in VASP, 4 runs (103 to 105 atoms): 366 to 883 s each on 16 vCPUs (AMD EPYC, Intel Xeon).", "r²SCAN+rVV10 elastic constants in VASP, 6 runs (103 to 105 atoms): 535 to 781 s each on 16 vCPUs (AMD EPYC, Intel Xeon).", "HSE06 levels in VASP, 4 runs (103 to 105 atoms): 96 to 277 s each on 16 vCPUs (AMD EPYC, Intel Xeon).", "r²SCAN optical spectrum in VASP, 4 runs (103 to 105 atoms): 264 to 604 s each on 16 vCPUs (AMD EPYC, Intel Xeon)."]}